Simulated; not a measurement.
{"material": "amorphous Al₅₉Si₃₃Sr₈ oxide", "nominal_atomic_percent": {"Al": 22.48, "O": 61.9, "Si": 12.57, "Sr": 3.05}, "how_its_cells_were_made": "The learned potential PET-MAD-S 1.6 cooled 6 melts of about 98 atoms (starting temperature 3800 to 4100 K) at 84 to 91 K/ps, with its pressure corrected to DFT's, to 45% of their starting temperature, and then to 300 K in a few ps. VASP, in r²SCAN+rVV10 without spin, then relaxed each glass's atoms and volume at 0 K. Springs kept the hot anions from pairing. So fast a quench leaves more disorder than a real glass has, and the composition may really crystallise or unmix.", "cell": "Number 1 of 6. One cell's values scatter about the glass's.", "atoms_in_the_cell": {"Al": 22, "O": 60, "Si": 12, "Sr": 3}, "structure": {"method": "A learned potential's quench, last relaxed in r²SCAN+rVV10 by our DFT code.", "cubic_cell_side_angstrom": 10.464, "positions_angstrom": {"Al": [[5.75, 0.49, 0.86], [6.65, 6.86, 9.94], [5.49, 4.19, 3.75], [5.17, 4.69, 0.63], [2.79, 10.36, 0.8], [8.89, 8.0, 4.7], [4.38, 1.81, 4.51], [9.9, 0.9, 5.22], [1.21, 2.76, 0.07], [7.38, 2.39, 5.72], [7.83, 8.66, 1.79], [3.62, 0.59, 8.05], [7.28, 6.07, 2.72], [1.16, 8.62, 8.63], [4.07, 8.5, 8.95], [5.17, 8.05, 1.39], [3.39, 4.49, 6.04], [8.43, 1.34, 2.68], [2.17, 7.76, 1.9], [3.05, 2.36, 2.05], [2.4, 6.55, 7.84], [8.08, 9.9, 6.87]], "O": [[1.77, 1.4, 1.02], [0.61, 10.2, 9.06], [1.51, 6.25, 1.32], [5.47, 3.04, 0.21], [6.85, 7.02, 1.2], [3.53, 8.74, 1.38], [4.15, 0.92, 1.42], [1.67, 8.04, 7.05], [8.95, 10.09, 2.41], [7.18, 1.06, 6.99], [5.13, 7.18, 2.94], [7.18, 1.58, 1.35], [3.93, 5.9, 0.66], [5.84, 5.37, 9.43], [4.38, 9.51, 7.41], [8.01, 4.02, 0.46], [4.75, 0.17, 5.13], [0.42, 0.17, 3.93], [9.42, 2.66, 2.28], [3.1, 2.88, 5.43], [4.37, 8.03, 5.3], [1.17, 9.27, 1.74], [10.38, 8.09, 3.65], [8.32, 1.5, 4.48], [9.87, 0.9, 7.01], [2.75, 1.21, 3.75], [8.89, 6.45, 5.6], [4.87, 1.77, 7.91], [6.89, 5.28, 4.37], [6.07, 4.79, 2.16], [6.17, 0.33, 9.62], [2.57, 7.3, 3.61], [3.39, 10.2, 9.57], [6.71, 8.98, 6.17], [4.55, 4.33, 7.3], [2.09, 0.79, 7.21], [2.66, 3.72, 0.6], [8.45, 9.22, 8.37], [9.12, 9.55, 5.49], [1.95, 5.34, 9.18], [5.87, 2.82, 4.96], [2.52, 7.81, 9.37], [0.47, 2.38, 5.17], [7.39, 2.47, 9.07], [6.25, 9.5, 1.71], [1.81, 3.47, 3.13], [0.06, 4.07, 0.44], [4.2, 5.35, 4.6], [10.41, 7.44, 9.0], [5.41, 8.09, 10.0], [8.99, 5.31, 2.46], [2.02, 5.45, 6.44], [8.85, 8.53, 0.41], [7.83, 7.72, 3.32], [8.14, 3.91, 6.26], [0.71, 2.38, 8.89], [6.59, 5.95, 6.93], [4.45, 2.93, 3.03], [8.11, 6.7, 9.09], [4.25, 6.83, 7.89]], "Si": [[1.84, 2.46, 4.38], [8.98, 8.07, 9.34], [0.67, 0.99, 8.04], [7.04, 2.78, 0.16], [0.01, 9.52, 2.85], [2.42, 5.37, 0.28], [4.1, 6.95, 4.11], [7.64, 5.41, 5.82], [9.29, 4.05, 1.49], [6.34, 1.38, 8.42], [5.31, 5.58, 7.86], [5.18, 9.3, 5.96]], "Sr": [[2.19, 9.44, 5.24], [9.94, 4.92, 8.56], [0.65, 5.57, 3.96]]}}, "density": {"method": "The volume that VASP's r²SCAN+rVV10 gave after the learned potential's quench.", "known_error": "It was 4% from the measured density (root mean square) in 45 oxide glasses and dense films.", "g_per_cm3": 3.12}, "thermal_conductivity": {"method": "Calculated by the harmonic theory of Allen and Feldman, in r²SCAN+rVV10 without spin, by our plane-wave PAW DFT code. That relaxed the cell's atoms again at its volume, to 0.003 eV/Å, and found its force constants by perturbation theory, at 500 eV and Γ. They were interpolated to 4×4×4 wavevectors, with the long-ranged forces of the Born charges. A mode's diffusivity sums its couplings to the others by the heat flux, and we gave that sum's delta function a Gaussian's standard deviation of 1.5 meV, which is four spacings of the lower half of the modes. The modes have Bose–Einstein statistics, and the structure is frozen at every temperature. Anharmonicity, the long free paths of sound waves, any electrons' heat and a film's interfaces are left out.", "known_error": "It usually reads low, and it failed its check on films. For about 55 bulk oxide glasses at room temperature, it gave a median 0.8 of the measured value, and 0.65 to 1.1 for eight in ten. About a quarter of those were measured as diffusivities, which we multiplied by our own heat capacities. For 19 oxide and nitride films the median was 0.8 too, but that range was 0.5 to 1.6, and it predicted the changes between one laboratory's films no better than assuming none. In–Zn and In–Ga–Zn oxides read 0.45 to 0.75, and no oxide of Hf or Zr could be checked. Other temperatures are nearly unchecked, and the cold values can be much lower still, as Si₃N₄'s was at 100 K.", "at_300_k_w_per_m_k": 1.06, "along_x_y_and_z_at_300_k_w_per_m_k": [1.06, 1.08, 1.04], "by_temperature_w_per_m_k": {"100 K": 0.443, "150 K": 0.666, "200 K": 0.836, "250 K": 0.962, "300 K": 1.06, "400 K": 1.18, "500 K": 1.26, "600 K": 1.31}}, "dielectric_response": {"method": "Perturbation theory in r²SCAN+rVV10 by our DFT code, on a shifted 2×2×2 mesh, with the ions' part from the harmonic modes at Γ. One soft mode can dominate that part in a cell.", "known_error": "These weren't themselves checked against measurements. In 356 oxide cells both constants were a median 2% above those of a method in VASP, whose static constant erred by about 25% against measured oxides. That one was 1.6 to 1.8 times too high for five of nine films with much La or Zr, and only 0.4 to 0.6 of the four highest measured constants, those of Nb₂O₅, SrTa₂O₆, LaLuO₃ and a bismuth borate.", "electronic_dielectric_constant": 2.68, "static_dielectric_constant": 7.92, "mean_born_charges_e": {"Al": 2.77, "O": -1.76, "Si": 3.12, "Sr": 2.52}}, "run_times": ["r²SCAN+rVV10 relaxation, perturbation theory with a field and Allen–Feldman sums in our DFT code (97 atoms): 355 s on 16 vCPUs (AMD EPYC)."]}